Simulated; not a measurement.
{"formula": "Ag8SiTe6", "space_group": "Pmn2_1", "property": "refractive index and optical absorption", "method": {"name": "r²SCAN+rVV10 by independent particles, moved to HSE06's gap, without excitons, local fields, phonons or spin–orbit coupling", "program": "dft", "known_error": "In our tests on 54 crystals with direct gaps over 1.2 eV, it missed the refractive index measured below the gap by 3% on average, while Abbe numbers were about a quarter too high, and absorption near the edge was often only half the measured."}, "notes": ["If p, d or f levels of Te form a band edge, spin–orbit coupling mixes them, which can shrink the spread between polarisations.", "The onsets share the error of HSE06's gap. In our tests on 80 compounds of Cu or Ag, HSE06 missed the measured gap by 0.35 eV on average, and was usually too narrow.", "The remaining notes are on the crystal's structure and ground state.", "r²SCAN+rVV10 puts Cu's and Ag's filled d levels too high, so such a compound's gap is typically 0.6 to 1.1 eV too narrow, and can close.", "With spin–orbit coupling a gap in r²SCAN+rVV10 is usually too narrow, so it needn't be nearer the real one than the gap without."], "caution": "Some of these results are doubtful; see the notes after them.", "values": {"refractive_index_at_long_wavelengths": 3.2, "electronic_permittivity": 10.2, "refractive_index_at_589_nm": 3.76, "refractive_index_at_589_nm_by_polarisation": {"along a": 3.74, "along b": 3.71, "along c": 3.83}, "birefringence_at_long_wavelengths": 0.084, "birefringence_at_589_nm": 0.121, "abbe_number": null, "onset_of_direct_absorption_at_1_per_μm_eV": 1.27, "onset_above_band_gap_eV": 0.08, "onset_of_direct_absorption_at_10_per_μm_eV": 2.27, "direct_absorption_at_589_nm_per_μm": 6.6, "efficiency_of_an_ideal_solar_cell_0.5_μm_thick_by_direct_absorption_percent": 29.6}, "structure": {"cell": {"a": 8.19, "b": 8.091, "c": 11.603}, "sites": [["Ag", "2a", 0, 0.0925, 0], ["Ag", "2a", 0, 0.2219, 0.4176], ["Ag", "4b", 0.1805, 0.6509, 0.1275], ["Ag", "4b", 0.1878, 0.0189, 0.2126], ["Ag", "4b", 0.2118, 0.6033, 0.8014], ["Si", "2a", 0, 0.7467, 0.4736], ["Te", "2a", 0, -0.0031, 0.5978], ["Te", "2a", 0, 0.308, 0.1865], ["Te", "2a", 0, 0.4904, 0.5931], ["Te", "2a", 0, 0.7663, 0.9461], ["Te", "4b", 0.2447, 0.2508, 0.8559]], "relaxed_in": "r²SCAN+rVV10", "starting_structure": "a calculated one from the Alexandria database"}, "ground_state": {"method": "r²SCAN+rVV10", "program": "dft", "energy_above_hull_meV_per_atom": 0, "magnetic_order": "none"}, "notes_on_the_results": {"notes": ["Every transition is moved up by 0.39 eV, which makes the least direct gap 1.19 eV, as in HSE06. That is also its band gap.", "The transition across r²SCAN+rVV10's least direct gap, at Γ, is allowed: its Kane energy 2|p|²/m is 1.19 eV, as a mean over polarisations (0.00 along a, 3.6 along b and 0.00 along c). Another strong transition lies only 0.08 eV higher, and isn't counted.", "Some polarisation reaches 1 per μm at 1.20 eV, and at 1.51 eV all of them do, a spread of 0.31 eV. By axis, it is first reached at 1.51 eV along a, 1.20 eV along b and 1.29 eV along c.", "Up to 8 eV, the mean ε₂, smoothed by 0.1 eV, has a peak of 15 at 3.6 eV.", "Light of 589 nm lies above the direct gap, so the index there is the real part of a complex one, which we haven't tested and which can change fast with the wavelength. The mean index rises by 0.3213 from 656 to 486 nm, for an Abbe number of 8.6, which doesn't count, since the crystal absorbs at or near those wavelengths.", "Sunlight (AM1.5G) offers 40.6 mA/cm² above the band gap of 1.19 eV, of which a film 500 nm thick on a mirror, with no reflection at its front, absorbs 36.2. With only the radiative loss of a perfect absorber with that gap, a film's efficiency would be 29.6%.", "Spin–orbit coupling, which is left out, narrows the least direct gap by 0.18 eV, and may move the onsets by as much. The absorption at 589 nm could then be much stronger.", "The remaining notes are on the crystal's structure and ground state.", "Learned potentials relaxed some other structures of this formula and put them higher, and DFT didn't calculate them, so one may still be lower.", "The ground state's band edges weren't searched for again with spin–orbit coupling, so its gap with that may be too wide."]}, "run_times": {"this_property": ["HSE06 single point with band energies (30 atoms, 18 k-points, bands at 8 k-points): 3.9 min on 32 vCPUs (Intel Xeon).", "HSE06 single point (30 atoms, 18 k-points): 2.3 min on 32 vCPUs (Intel Xeon).", "r²SCAN+rVV10 single point with independent-particle optics (30 atoms, 54 k-points, 391 bands, k·p interpolation between the k-points): 71 s on 16 vCPUs (AMD EPYC).", "r²SCAN+rVV10 single point with independent-particle optics (30 atoms, 54 k-points, 1 k-point for the optics, 45 empty bands): 2.0 min on 16 vCPUs (Intel Xeon).", "Together these used 4.1 vCPU-hours."]}}